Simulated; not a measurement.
{"formula": "Ca3Mg5Si8O24", "space_group": "P1", "property": "orbital make-up of the electronic states", "method": {"name": "r²SCAN, with Löwdin's projections of the states", "program": "our DFT code", "known_error": "In our tests on 61 crystals, our DFT code and VASP agreed within 0.05 eV on a centre and 1 point on a share nine times in ten, but another choice of orbitals often changes a share by 10 to 60% of itself, and typically moves a centre by 0.1 eV, or by 0.3 for an early metal's d and 0.7 for a metal's p."}, "notes": ["Our DFT code projects the states on free atoms' orbitals, made orthogonal by Löwdin's method, and our own script averages over energy, so counts and shares are approximate.", "A shell's centre is the mean energy of the middle 80% of its filled states, over all its element's atoms, and its marks are the means around their 10% and 90% points. Its count includes its share of the bonds, so a formally empty shell has one too.", "What a shell has below the lowest energy that is counted, as in the 2s bands of N, O and F, is left out, so its count can be short.", "Energies are from the valence-band top, and states are counted down to −12 eV. A shell may have gaps between its marks, so its centre is a mean and needn't be a level. Weight in a distant band can pull a mark far out, and the centre too.", "The shares of the highest filled and the lowest empty state are means over any states that are degenerate with them. Those within 0.3 eV can differ, since a flatter band nearby can outweigh that state.", "The empty d shell of Ca is projected on for the shares, and not for the counts.", "The d shell of Ca is wide enough to take in part of the neighbours' states, so its weight in the filled states can be too high.", "The remaining notes are on the crystal's structure and ground state.", "The gap in r²SCAN is typically 20 to 30% too narrow, by our tests."], "caution": "Some of these results are doubtful; see the notes after them.", "values": {"filled_shells": {"Si 3p": {"electrons_per_atom": 0.9, "centre_eV": -4.29, "lower_mark_eV": -6.8, "upper_mark_eV": -1.7}, "O 2p": {"electrons_per_atom": 5.3, "centre_eV": -2.48, "lower_mark_eV": -5.7, "upper_mark_eV": -0.5}}, "shares_within_0.3_eV_of_the_valence_band_top_percent": {"O 2p": 96, "Si 3p": 1, "Ca 3d": 1, "the rest": 2}, "shares_within_0.3_eV_of_the_conduction_band_bottom_percent": {"O 2p": 4, "Ca 3d": 3, "Si 3p": 2, "the rest": 91}, "shares_of_the_highest_filled_state_percent": {"O 2p": 96, "Si 3p": 2, "the rest": 2}, "shares_of_the_lowest_empty_state_percent": {"Ca 3d": 3, "O 2p": 2, "Si 3p": 1, "the rest": 95}}, "structure": {"cell": {"a": 5.255, "b": 6.596, "c": 13.125, "alpha": 90.36, "beta": 100.84, "gamma": 102.18}, "sites": [["Ca", "1a", 0, 0, 0], ["Ca", "1a", 0.2029, 0.396, 0.7029], ["Ca", "1a", 0.5051, 0.9951, 0.5027], ["Mg", "1a", 0.3101, 0.6069, 0.3027], ["Mg", "1a", 0.3942, 0.7872, 0.8988], ["Mg", "1a", 0.7275, 0.4433, 0.2218], ["Mg", "1a", 0.8037, 0.6051, 0.8077], ["Mg", "1a", 0.9042, 0.795, 0.3968], ["Si", "1a", 0.0453, 0.4956, 0.0437], ["Si", "1a", 0.14, 0.8887, 0.6613], ["Si", "1a", 0.2507, 0.0821, 0.2498], ["Si", "1a", 0.4592, 0.3154, 0.9495], ["Si", "1a", 0.5623, 0.5049, 0.5402], ["Si", "1a", 0.6521, 0.8941, 0.1589], ["Si", "1a", 0.7329, 0.0763, 0.7542], ["Si", "1a", 0.968, 0.3162, 0.4473], ["O", "1a", 0.0549, 0.5661, 0.1619], ["O", "1a", 0.0579, 0.6678, 0.9576], ["O", "1a", 0.1139, 0.8055, 0.5447], ["O", "1a", 0.1394, 0.724, 0.7503], ["O", "1a", 0.2394, 0.91, 0.3367], ["O", "1a", 0.2721, 0.3289, 0.5154], ["O", "1a", 0.2771, 0.3613, 0.0363], ["O", "1a", 0.3285, 0.0842, 0.9046], ["O", "1a", 0.4014, 0.3174, 0.2841], ["O", "1a", 0.4103, 0.0166, 0.1612], ["O", "1a", 0.4307, 0.0643, 0.683], ["O", "1a", 0.4685, 0.4935, 0.8664], ["O", "1a", 0.5625, 0.6681, 0.4502], ["O", "1a", 0.5871, 0.5876, 0.6562], ["O", "1a", 0.6243, 0.8076, 0.0436], ["O", "1a", 0.6482, 0.7238, 0.2472], ["O", "1a", 0.7256, 0.8983, 0.8363], ["O", "1a", 0.7607, 0.3194, 0.0158], ["O", "1a", 0.789, 0.3646, 0.5343], ["O", "1a", 0.8382, 0.0837, 0.4072], ["O", "1a", 0.8616, 0.3096, 0.7944], ["O", "1a", 0.914, 0.0304, 0.6663], ["O", "1a", 0.9418, 0.0685, 0.1851], ["O", "1a", 0.976, 0.4917, 0.3625]], "relaxed_in": "r²SCAN", "starting_structure": "a calculated one from the Materials Project"}, "ground_state": {"method": "r²SCAN", "program": "our DFT code", "energy_above_hull_meV_per_atom": 9, "magnetic_order": "none"}, "notes_on_the_results": {"notes": ["The rest of the states lies in shells that aren't named, such as most elements' outer s, or in no orbital, as between the atoms. At the conduction-band bottom it is so large that the named shells are a poor description. Most metals' empty p shells aren't projected on, so their neighbours' counts and shares take in part of that weight."]}, "run_times": {"this_property": ["Our DFT code, r²SCAN single point with density of states, 2 runs (40 atoms, 60 k-points, 495-point k-mesh for the density of states): 4.1 to 4.8 min each on 16 vCPUs (AMD EPYC).", "Of these, the runs added for the analysis of the shells (methods run: r²SCAN) used 78 vCPU-minutes.", "Of these, the runs added for the analysis of the band edges (methods run: r²SCAN) used 66 vCPU-minutes.", "A calculation may also rest on runs that weren't added for it."]}}